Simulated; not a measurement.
{"material": "amorphous SiO₂/largely crystalline HfO₂ with an oxide layer of 50% Dy and 50% Po", "family": "dipole layers between amorphous silica and largely crystalline hafnia", "design": {"dopant": "Dy", "codopant": "Po", "share": 50}, "added_cations_1e14_per_cm2": {"Dy": 3.63, "Po": 3.63}, "method": "Learned potentials made this structure. NEP89 quenched the two films, and PET-MAD relaxed them, and then, with every mass set to 25 u, melted the middle of the stack at 5000 K, held it at 3200 K for 4.5 ps, cooled it to 1400 K in 9 ps and then to 100 K, and relaxed it. r²SCAN in our DFT code at 500 eV (PAW, Γ point, dipole correction) then relaxed it for up to 12 steps, towards 0.12 eV/Å. Atoms tagged 0 stayed where the potentials put them, and those tagged 2 moved as one body. The undoped stacks' and crystalline oxides' values were calculated beforehand in our DFT code, with the same PAW files. A threshold shift is the vacuum step of a blank, which is the same stack with a layer of HfO₂, less this stack's. The learned potential is poor for open 4f shells, so it melted Y in place of Dy, and only the DFT relaxation tells the two apart. There Dy is trivalent, with its 4f electrons held in the core, so their levels are left out of the gap.", "check_against_measurements": "This method missed its check: for six elements, differences between mean shifts were 0.32 V off, where 0.25 was allowed and predicting no change gives 0.44. That supports a large change's direction, and not its size. The other quantities are unchecked. Measured with Dy alone, in other stacks: about −0.25 V from a 1 nm cap, of which an unknown share reached the interface (Van Elshocht et al., Journal of Vacuum Science and Technology B 27, 209, 2009). No measured shift was compared for Po.", "limits": "There is no silicon channel, gate metal or fixed charge, and the layer was put at the interface by hand. The potentials have no explicit long-range electrostatics. PET-MAD's energies favour large dipoles more than r²SCAN's do, so it probably exaggerates differences between layers. The slab's free faces can set its gap. The melt's height is fixed by an assumed volume for each oxide, which the added thickness mostly repeats.", "note": "This is one small glass. Its step scatters from glass to glass by 0.6 to 1.2 V, depending on the layer, so only the mean of many is a prediction. A state's shares are as our DFT code divides it among the atoms, and another division would give other shares.", "caution": "Some of these results are doubtful; see the notes after them.", "zero_of_the_shifts": "The blank only adds HfO₂ to HfO₂, which should shift nothing, yet its vacuum step lies 0.26 ± 0.05 V from that of the stack with no layer, for an unknown cause. So the zero of these shifts is unsure by about that much, and those from the blank were mostly more negative than the measured ones.", "threshold_shift_of_all_cells_V": {"mean": -0.681, "standard_error": 0.073, "cells": 126, "mean_from_the_stack_with_no_layer": -0.402}, "r2SCAN": {"vacuum_step_hafnia_less_silica_eV": 1.285, "slab_gap_eV": 1.467, "highest_filled_state_shares": {"Si": 0.0, "O": 0.96, "Hf": 0.04, "Dy": 0.0, "Po": 0.0}, "lowest_empty_state_shares": {"Si": 0.04, "O": 0.49, "Hf": 0.0, "Dy": 0.0, "Po": 0.47}, "threshold_shift_V": -3.26, "largest_force_left_eV_per_angstrom": 0.172, "dopants": {"Dy": {"effective_coordination_number": 5.42, "oxygen_bond_angstrom": 2.271, "share_of_its_oxygens_on_Si": 0.44, "share_of_its_oxygens_on_Hf": 0.62}, "Po": {"effective_coordination_number": 3.41, "oxygen_bond_angstrom": 2.039, "share_of_its_oxygens_on_Si": 0.38, "share_of_its_oxygens_on_Hf": 0.46}}, "Si_O_Si_bridges": 41, "oxygens_on_one_Si": 14, "O_O_bonds": 0}, "structure_from_the_learned_potentials": {"cell_angstrom": [10.5, 10.5, 30.0], "elements": "Si Si O O O Si O Si Si O O Si O O Si O O O O O O Si O O Si Si Si Si O O O Si O O O O Si O Si O O O O O Si O O O Si O O Si O Si O O Si O O O Si O Si O O O O O Si O Si O O O O Hf O Hf O Hf O O Hf O Hf Hf O O Hf O O O Hf O Hf O Hf O O O Hf O Hf O Hf Hf O Hf O O O O O O O O O O O O Hf O O O O Hf Hf O O Hf O O O Hf Hf Hf O Hf O O Hf O O O Dy O Po O O O O O Po Po Dy O Po O O Dy O Dy O O O O", "tags": "0110110001000111101101101011110110011101111111001001001110100000110001002121111122221222211212122111112211122121112121212212121212222122211122111111111111111111111111", "positions_angstrom": [[5.265, 9.789, 6.531], [7.624, 5.714, 9.605], [5.326, 0.642, 11.167], [4.364, 3.748, 6.936], [8.626, 5.054, 10.7], [1.576, 5.881, 15.264], [2.082, 4.79, 7.586], [4.171, 7.804, 8.544], [0.012, 1.104, 7.258], [3.556, 0.549, 12.981], [4.382, 6.175, 8.264], [0.307, 8.926, 6.266], [2.952, 1.602, 7.741], [7.852, 4.71, 15.212], [9.474, 8.864, 11.556], [7.31, 7.421, 18.96], [7.308, 6.092, 13.062], [5.263, 8.869, 7.908], [10.033, 2.866, 11.408], [7.938, 8.575, 12.155], [6.665, 4.502, 9.057], [4.048, 6.987, 11.532], [1.775, 2.928, 9.467], [0.81, 10.486, 6.37], [9.64, 1.555, 12.362], [8.231, 9.89, 6.503], [1.045, 6.669, 12.392], [6.877, 7.269, 12.082], [2.58, 7.201, 12.176], [1.475, 0.903, 16.004], [0.596, 0.721, 8.756], [7.076, 6.038, 14.717], [1.738, 4.277, 15.149], [3.448, 6.298, 5.895], [4.139, 8.991, 5.605], [7.416, 7.527, 15.188], [3.757, 1.141, 11.516], [7.673, 2.116, 9.752], [2.056, 1.378, 9.074], [9.77, 10.493, 11.573], [9.352, 8.383, 10.035], [5.287, 7.676, 12.428], [6.81, 6.814, 10.512], [0.804, 6.322, 13.91], [10.095, 4.368, 10.695], [3.614, 2.758, 11.467], [1.498, 8.148, 5.475], [10.365, 4.466, 9.063], [7.491, 3.442, 16.192], [6.758, 9.815, 5.845], [2.825, 8.132, 7.686], [6.384, 3.132, 9.802], [8.307, 6.558, 8.356], [2.994, 7.885, 6.078], [4.069, 7.857, 10.149], [2.805, 0.602, 10.288], [4.622, 3.887, 12.076], [8.932, 0.849, 6.895], [0.152, 8.03, 12.199], [9.318, 9.075, 5.577], [3.603, 5.219, 7.156], [0.397, 2.699, 7.148], [4.455, 2.186, 7.542], [5.073, 0.924, 6.706], [6.029, 3.465, 11.333], [0.62, 5.415, 11.438], [5.297, 2.321, 8.942], [10.45, 8.149, 7.685], [1.056, 3.74, 8.256], [7.959, 1.428, 12.414], [9.045, 8.014, 8.514], [8.076, 9.159, 7.936], [2.143, 5.708, 24.465], [5.562, 9.797, 20.765], [9.139, 5.708, 24.462], [9.069, 8.494, 19.387], [0.14, 9.882, 18.797], [4.008, 5.883, 20.351], [7.363, 2.044, 15.31], [7.39, 0.702, 20.325], [9.132, 2.898, 24.521], [2.138, 0.457, 24.471], [0.39, 1.749, 24.099], [0.394, 0.496, 22.515], [9.132, 3.218, 19.116], [9.146, 9.587, 23.002], [9.144, 0.459, 24.473], [0.389, 3.222, 22.713], [3.891, 6.998, 24.097], [8.92, 3.244, 16.974], [4.509, 1.768, 15.722], [5.641, 8.147, 24.524], [7.346, 5.974, 20.401], [5.636, 0.457, 24.458], [3.33, 0.914, 17.052], [7.399, 0.49, 22.515], [2.142, 4.335, 22.994], [0.391, 4.506, 18.86], [9.186, 4.486, 20.85], [0.478, 7.358, 19.209], [5.747, 3.291, 19.11], [3.08, 6.462, 15.405], [9.136, 4.333, 22.995], [7.377, 5.744, 22.515], [0.248, 5.8, 20.398], [3.866, 0.649, 20.356], [0.697, 6.308, 16.547], [5.634, 4.337, 22.998], [2.143, 2.9, 24.522], [7.388, 2.064, 18.8], [2.141, 8.15, 24.523], [7.488, 9.882, 18.774], [2.171, 1.967, 20.514], [5.648, 1.825, 20.599], [7.396, 8.468, 22.712], [6.052, 3.673, 16.934], [5.636, 5.705, 24.476], [9.199, 1.776, 20.536], [3.879, 0.488, 22.51], [2.486, 2.909, 17.106], [5.642, 9.579, 22.994], [5.634, 2.898, 24.522], [5.513, 5.883, 15.096], [3.892, 8.464, 22.704], [9.082, 7.006, 20.779], [3.886, 1.748, 24.091], [2.171, 3.363, 19.08], [3.888, 3.212, 22.696], [5.634, 4.529, 20.819], [7.39, 6.997, 24.099], [0.394, 8.468, 22.702], [0.396, 5.745, 22.51], [7.384, 3.218, 22.703], [0.481, 0.637, 20.291], [0.394, 7.001, 24.093], [2.143, 9.586, 22.996], [3.895, 5.741, 22.513], [5.403, 8.462, 19.136], [3.208, 9.653, 15.608], [5.609, 8.476, 17.114], [7.387, 1.751, 24.093], [9.146, 8.148, 24.525], [2.158, 9.963, 20.889], [3.706, 7.39, 19.151], [4.764, 8.006, 15.257], [9.116, 9.823, 20.915], [1.585, 10.206, 14.363], [10.423, 1.524, 13.742], [2.149, 4.885, 20.77], [3.968, 4.565, 18.8], [7.458, 4.564, 18.994], [4.715, 3.701, 13.656], [7.27, 0.384, 10.745], [0.912, 8.255, 17.313], [4.103, 4.273, 15.733], [4.01, 2.028, 18.73], [5.766, 1.305, 14.184], [0.441, 2.075, 18.602], [6.18, 9.952, 14.829], [0.474, 2.823, 16.187], [4.269, 5.383, 11.5], [7.571, 9.18, 16.541], [0.302, 8.971, 15.28], [9.384, 8.228, 17.326], [3.922, 10.1, 18.552], [5.635, 7.053, 20.718]]}, "structure_after_r2SCAN": {"cell_angstrom": [10.5, 10.5, 30.0], "elements": "Si Si O O O Si O Si Si O O Si O O Si O O O O O O Si O O Si Si Si Si O O O Si O O O O Si O Si O O O O O Si O O O Si O O Si O Si O O Si O O O Si O Si O O O O O Si O Si O O O O Hf O Hf O Hf O O Hf O Hf Hf O O Hf O O O Hf O Hf O Hf O O O Hf O Hf O Hf Hf O Hf O O O O O O O O O O O O Hf O O O O Hf Hf O O Hf O O O Hf Hf Hf O Hf O O Hf O O O Dy O Po O O O O O Po Po Dy O Po O O Dy O Dy O O O O", "tags": "0110110001000111101101101011110110011101111111001001001110100000110001002121111122221222211212122111112211122121112121212212121212222122211122111111111111111111111111", "positions_angstrom": [[5.265, 9.789, 6.531], [7.613, 5.722, 9.606], [5.342, 0.602, 11.094], [4.364, 3.748, 6.936], [8.621, 5.069, 10.69], [1.48, 5.876, 15.271], [2.082, 4.79, 7.586], [4.171, 7.804, 8.544], [0.012, 1.104, 7.258], [3.546, 0.468, 12.91], [4.382, 6.175, 8.264], [0.307, 8.926, 6.266], [2.952, 1.602, 7.741], [7.754, 4.687, 15.145], [9.462, 8.875, 11.566], [7.225, 7.472, 18.888], [7.266, 6.069, 13.006], [5.263, 8.869, 7.908], [9.989, 2.864, 11.39], [7.914, 8.581, 12.132], [6.665, 4.502, 9.057], [4.023, 6.961, 11.528], [1.777, 2.926, 9.461], [0.81, 10.486, 6.37], [9.59, 1.586, 12.399], [8.231, 9.89, 6.503], [1.02, 6.652, 12.392], [6.849, 7.276, 12.065], [2.561, 7.17, 12.176], [1.347, 0.819, 16.103], [0.596, 0.721, 8.756], [6.969, 6.007, 14.662], [1.64, 4.272, 15.154], [3.448, 6.298, 5.895], [4.139, 8.991, 5.605], [7.274, 7.506, 15.126], [3.771, 1.092, 11.48], [7.66, 2.103, 9.726], [2.056, 1.378, 9.074], [9.752, 10.504, 11.625], [9.324, 8.443, 10.021], [5.262, 7.675, 12.388], [6.799, 6.836, 10.482], [0.725, 6.276, 13.882], [10.082, 4.367, 10.697], [3.629, 2.712, 11.416], [1.498, 8.148, 5.475], [10.365, 4.466, 9.063], [7.402, 3.441, 16.163], [6.758, 9.815, 5.845], [2.825, 8.132, 7.686], [6.384, 3.133, 9.807], [8.307, 6.558, 8.356], [2.994, 7.885, 6.078], [4.031, 7.838, 10.138], [2.812, 0.57, 10.245], [4.596, 3.862, 12.068], [8.932, 0.849, 6.895], [0.144, 8.008, 12.14], [9.318, 9.075, 5.577], [3.603, 5.219, 7.156], [0.397, 2.699, 7.148], [4.455, 2.186, 7.542], [5.073, 0.924, 6.706], [6.024, 3.447, 11.338], [0.624, 5.407, 11.406], [5.297, 2.321, 8.942], [10.45, 8.149, 7.685], [1.056, 3.74, 8.256], [7.903, 1.438, 12.387], [9.045, 8.014, 8.514], [8.076, 9.159, 7.936], [2.042, 5.762, 24.421], [5.467, 9.848, 20.705], [9.037, 5.762, 24.418], [8.979, 8.547, 19.342], [0.1, 9.899, 18.763], [3.896, 5.906, 20.309], [7.277, 2.034, 15.289], [7.289, 0.742, 20.293], [9.03, 2.953, 24.477], [2.036, 0.511, 24.427], [0.288, 1.804, 24.055], [0.292, 0.55, 22.472], [9.018, 3.264, 19.09], [9.044, 9.641, 22.958], [9.042, 0.513, 24.429], [0.288, 3.276, 22.669], [3.789, 7.052, 24.054], [8.823, 3.262, 16.941], [4.397, 1.777, 15.684], [5.539, 8.202, 24.481], [7.247, 6.024, 20.352], [5.535, 0.511, 24.414], [3.252, 0.936, 17.078], [7.297, 0.545, 22.471], [2.04, 4.389, 22.95], [0.282, 4.544, 18.825], [9.07, 4.546, 20.798], [0.385, 7.381, 19.162], [5.648, 3.323, 19.098], [2.985, 6.463, 15.387], [9.035, 4.387, 22.952], [7.275, 5.798, 22.471], [0.134, 5.837, 20.373], [3.775, 0.691, 20.345], [0.609, 6.327, 16.542], [5.532, 4.392, 22.954], [2.042, 2.954, 24.478], [7.278, 2.102, 18.768], [2.039, 8.204, 24.48], [7.398, 9.931, 18.712], [2.074, 2.018, 20.452], [5.557, 1.887, 20.591], [7.294, 8.522, 22.669], [5.956, 3.684, 16.874], [5.535, 5.76, 24.432], [9.103, 1.827, 20.49], [3.777, 0.543, 22.466], [2.407, 2.911, 17.079], [5.54, 9.633, 22.95], [5.532, 2.952, 24.478], [5.4, 5.845, 14.978], [3.79, 8.518, 22.661], [8.981, 7.063, 20.722], [3.784, 1.802, 24.047], [2.053, 3.422, 19.048], [3.786, 3.266, 22.653], [5.529, 4.587, 20.764], [7.289, 7.051, 24.056], [0.292, 8.522, 22.659], [0.294, 5.799, 22.466], [7.282, 3.272, 22.659], [0.389, 0.678, 20.255], [0.292, 7.056, 24.049], [2.041, 9.64, 22.952], [3.794, 5.795, 22.47], [5.273, 8.48, 19.118], [3.199, 9.678, 15.562], [5.476, 8.418, 17.086], [7.285, 1.806, 24.05], [9.044, 8.202, 24.481], [2.071, 10.016, 20.835], [3.574, 7.404, 19.099], [4.691, 7.979, 15.228], [9.014, 9.874, 20.852], [1.585, 10.222, 14.414], [10.311, 1.61, 13.793], [2.045, 4.918, 20.711], [3.861, 4.589, 18.733], [7.352, 4.609, 18.939], [4.623, 3.669, 13.637], [7.276, 0.413, 10.75], [0.846, 8.263, 17.332], [3.998, 4.267, 15.756], [3.95, 2.043, 18.695], [5.696, 1.279, 14.233], [0.337, 2.114, 18.531], [6.101, 9.943, 14.834], [0.382, 2.783, 16.202], [4.256, 5.358, 11.46], [7.438, 9.13, 16.564], [0.409, 8.84, 15.123], [9.328, 8.317, 17.243], [3.816, 10.108, 18.521], [5.528, 7.1, 20.653]]}, "notes_on_the_results": {"known_limit": "Where our DFT code holds a lanthanide's 4f shell in the core, it uses pslibrary's PAW files with an added f projector. That projector was set by agreement with VASP, so a repeat in VASP isn't wholly independent. "}, "run_times": ["melt and quench of 2 cells with the learned potential PET-MAD, 64 runs (166 atoms): 2,064 to 7,037 s each on 4 vCPUs (AMD EPYC, Intel Xeon).", "r²SCAN relaxation in our DFT code, 128 runs (166 atoms): 518 to 2,985 s each on 16 vCPUs (AMD EPYC, Intel Xeon).", "HSE06 single point in our DFT code, 4 runs (166 atoms): 875 to 1,582 s each on 16 vCPUs (AMD EPYC, Intel Xeon)."]}